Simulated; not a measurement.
{"formula": "Cu3GaCr8Se16", "space_group": "R3m", "property": "electric field gradients and quadrupole couplings", "method": {"name": "r²SCAN", "program": "dft", "known_error": "In our tests on 74 crystals, none a known magnet or with a U, 83 quadrupole couplings lay typically 10% from the measured ones, but small ones can be far off, and in four salts with nearly degenerate d orbitals Fe's Mössbauer splittings were mostly 1.6 to 3 times too large."}, "notes": ["The gradients are for atoms at rest. Vzz is the tensor's principal value of largest size. A coupling is the size of eQVzz/h, for the isotope's tabulated quadrupole moment Q (Stone, IAEA, INDC(NDS)-0833, 2021). A site's number counts its element's sites in the structure's order.", "The gradients are those of the magnetic state, whose order, uneven filling of the orbitals or slight distortion can give a site a gradient or an asymmetry that the structure's symmetry forbids. Where it makes a site's atoms differ, the largest is given. An NQR line leaves out the hyperfine field of that order, which would split it.", "The remaining notes are on the crystal's structure and ground state.", "Without a U, r²SCAN can turn an insulating sulfide or selenide with moments into a metal, as r²SCAN did GaV₄S₈ in our tests, though most such metals had no gap in HSE06 either.", "r²SCAN can give a metal moments that are too large, or that the real one lacks, and can choose the wrong order."], "caution": "Some of these results are doubtful; see the notes after them.", "values": {"sites": {"Cu1": {"Vzz_1e21_V_per_m2": -0.79, "asymmetry": 0.0, "Vzz_axis": "along c (towards a neighbouring Se)", "isotope": "63Cu", "quadrupole_coupling_size_MHz": 4.2, "highest_NQR_line_MHz": 2.1}, "Cu2": {"Vzz_1e21_V_per_m2": 0.53, "asymmetry": 0.0, "Vzz_axis": "along c (towards a neighbouring Se)", "isotope": "63Cu", "quadrupole_coupling_size_MHz": 2.84, "highest_NQR_line_MHz": 1.42}, "Cu3": {"Vzz_1e21_V_per_m2": 0.85, "asymmetry": 0.0, "Vzz_axis": "along c (towards a neighbouring Se)", "isotope": "63Cu", "quadrupole_coupling_size_MHz": 4.51, "highest_NQR_line_MHz": 2.26}, "Ga": {"Vzz_1e21_V_per_m2": 0.08, "asymmetry": 0.0, "isotope": "69Ga", "quadrupole_coupling_size_MHz": 0.317, "highest_NQR_line_MHz": 0.158}, "Cr1": {"Vzz_1e21_V_per_m2": -0.66, "asymmetry": 0.0, "isotope": "53Cr", "quadrupole_coupling_size_MHz": 2.4, "highest_NQR_line_MHz": 1.2}, "Cr2": {"Vzz_1e21_V_per_m2": -0.32, "asymmetry": 0.0, "isotope": "53Cr", "quadrupole_coupling_size_MHz": 1.17, "highest_NQR_line_MHz": 0.585}, "Cr3": {"Vzz_1e21_V_per_m2": -1.27, "asymmetry": 0.43, "isotope": "53Cr", "quadrupole_coupling_size_MHz": 4.6, "highest_NQR_line_MHz": 2.37}, "Cr4": {"Vzz_1e21_V_per_m2": 1.11, "asymmetry": 0.45, "isotope": "53Cr", "quadrupole_coupling_size_MHz": 4.02, "highest_NQR_line_MHz": 2.07}, "Se1": {"Vzz_1e21_V_per_m2": 4.94, "asymmetry": 0.0}, "Se2": {"Vzz_1e21_V_per_m2": 2.61, "asymmetry": 0.0}, "Se3": {"Vzz_1e21_V_per_m2": 17.9, "asymmetry": 0.0}, "Se4": {"Vzz_1e21_V_per_m2": 3.25, "asymmetry": 0.0}, "Se5": {"Vzz_1e21_V_per_m2": 18.2, "asymmetry": 0.05}, "Se6": {"Vzz_1e21_V_per_m2": 3.18, "asymmetry": 0.31}, "Se7": {"Vzz_1e21_V_per_m2": 2.7, "asymmetry": 0.19}, "Se8": {"Vzz_1e21_V_per_m2": 2.21, "asymmetry": 0.58}}}, "structure": {"cell": {"a": 7.384, "c": 36.103}, "sites": [["Cu", "3a", 0, 0, 0], ["Cu", "3a", 0, 0, 0.1251], ["Cu", "3a", 0, 0, 0.5003], ["Ga", "3a", 0, 0, 0.625], ["Cr", "3a", 0, 0, 0.3151], ["Cr", "3a", 0, 0, 0.8116], ["Cr", "9b", 0.1632, 0.8368, 0.8944], ["Cr", "9b", 0.1645, 0.8355, 0.3967], ["Se", "3a", 0, 0, 0.1914], ["Se", "3a", 0, 0, 0.4344], ["Se", "3a", 0, 0, 0.6922], ["Se", "3a", 0, 0, 0.9334], ["Se", "9b", 0.1545, 0.8455, 0.2693], ["Se", "9b", 0.1574, 0.8426, 0.7695], ["Se", "9b", 0.1761, 0.8239, 0.0227], ["Se", "9b", 0.1768, 0.8232, 0.5213]], "relaxed_in": "r²SCAN", "starting_structure": "a guess, made by putting other elements into another crystal's structure, and relaxing or resizing it with learned potentials"}, "ground_state": {"method": "r²SCAN", "program": "dft", "energy_above_hull_meV_per_atom": 2, "magnetic_order": "ferromagnetic"}, "notes_on_the_results": {"notes": ["At Cu1, a coarser mesh of k-points changes the gradient by 13%.", "At Cu3, a coarser mesh of k-points changes the gradient by 6%.", "By Löwdin's projections, Cu1's d orbitals hold 9.74 electrons, and dxy + dx²−y² − (dxz + dyz)/2 − dz² is −0.02, with z along the axis of Vzz; Cu2's d orbitals hold 9.71 electrons, and dxy + dx²−y² − (dxz + dyz)/2 − dz² is +0.01, with z along the axis of Vzz; Cu3's d orbitals hold 9.73 electrons, and dxy + dx²−y² − (dxz + dyz)/2 − dz² is +0.02, with z along the axis of Vzz. These counts move charge from anions to cations, so they compare only between sites with like neighbours, and to about 0.03 electron. A positive imbalance makes Vzz more positive, but uneven p orbitals, which aren't counted, often outweigh it.", "At Ga, Cr1, Cr2, Cr3, Cr4, Se1, Se2, Se3, Se4, Se5, Se6, Se7 and Se8, a coarser mesh of k-points may change the gradient by up to a quarter, or by 0.04 × 10²¹ V/m² where it is small."]}, "run_times": {"this_property": ["r²SCAN single point with electric field gradients, 2 runs (28 atoms, spin-polarised): 2.3 min (108 k-points) and 3.7 min (196 k-points) on 16 vCPUs (AMD EPYC).", "r²SCAN single point (28 atoms, 196 k-points, spin-polarised): 3.4 min on 16 vCPUs (AMD EPYC).", "Together these used 2.5 vCPU-hours."]}}